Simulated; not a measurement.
{"formula": "SiH4Se", "space_group": "Amm2", "property": "band gap", "method": {"name": "HSE06, without phonons or spin–orbit coupling, but for the values that name the coupling", "program": "dft", "known_error": "In our tests on crystals other than halides to which it gave 4 to 6 eV, HSE06 missed 14 measured band gaps by 0.4 eV on average, nearly always too narrow, and 28 edges of absorption by as much, either way."}, "notes": ["Coordinates of k are in the reciprocal axes of the conventional cell."], "structure": {"cell": {"a": 3.48, "b": 6.986, "c": 7.82}, "sites": [["Si", "2a", 0, 0, 0], ["H", "4d", 0, 0.1744, 0.1078], ["H", "4e", 0.5, 0.0535, 0.3678], ["Se", "2b", 0.5, 0, 0.8114]], "relaxed_in": "r²SCAN+rVV10", "starting_structure": "a calculated one from the Alexandria database"}, "values": {"band_gap_eV": 4.1, "gap_type": "direct", "valence_top_at": "zone-boundary point k = (0, 0, 1)", "conduction_bottom_at": "zone-boundary point k = (0, 0, 1)", "least_direct_gap_eV": 4.1, "band_gap_with_spin_orbit_eV": 4.09}, "ground_state": {"method": "r²SCAN+rVV10", "program": "dft", "energy_above_hull_meV_per_atom": 18, "band_gap_eV": 3.45, "magnetic_order": "none"}, "notes_on_the_results": {"notes": ["The gap with spin–orbit coupling is HSE06's, less the 0.01 eV that the coupling takes from the gap in r²SCAN on this structure."]}, "run_times": {"this_property": ["HSE06 single point with band energies (6 atoms, 54 k-points, bands at 6 k-points): 9 s on 16 vCPUs (Intel Xeon).", "r²SCAN single point, 2 runs (6 atoms): 2 s (120 k-points) and 4 s (384 k-points) on 4 vCPUs (AMD EPYC).", "r²SCAN single point with band energies, 2 runs (6 atoms, 120 k-points): 3 s (bands at 4 k-points) and 6 s (bands at 121 k-points) on 4 vCPUs (AMD EPYC).", "r²SCAN+SOC single point with band energies (6 atoms, 120 k-points, with a search for the band edges over many further k-points): 5 s on 16 vCPUs (AMD EPYC).", "Together these used 4.7 vCPU-minutes.", "Of these, the runs added for a study of the band edges with spin–orbit coupling (methods run: r²SCAN, r²SCAN+SOC) used 2.3 vCPU-minutes.", "A calculation may also rest on runs that weren't added for it."]}}